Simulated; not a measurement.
{"formula": "Au8Ge2Bi", "space_group": "C2/m", "property": "relaxed structure and formation energy", "method": {"name": "r²SCAN", "program": "our DFT code", "known_error": "On alloys and other crystals with few anions or none in our tests, it missed measured formation enthalpies by 0.05 eV per atom and volumes by 1.5% on average. Its competing phases and elements may have used any of our builds. Put on one zero, their energies agreed within 0.13 meV per atom in nine of ten, but about one magnetic run in fifty ended in another state."}, "notes": ["The values with spin–orbit coupling rest on a further run, with no atom moved. All the others leave it out. In our tests on six compounds, our DFT code and VASP differed by 0.01 eV per atom on average in the coupling's effect on the formation energy.", "The hull is built from a list of measured and predicted phases of these elements, in the same method. Most of those were relaxed by a learned potential and then loosely by DFT, which in a few left the potential's cell as it was.", "In our tests the cohesive energies of 22 transition metals missed by 0.4 eV per atom on average, and a compound carries its elements' errors in proportion.", "Without spin–orbit coupling, which lowers free atoms of Tl, Pb, Bi and Po, the cohesive energy is too high.", "The states at the Fermi level are averaged over about 0.1 eV.", "A label such as Au1 counts that element's sites, in the structure's order.", "The formation energy is relative to fcc Au, diamond Ge and rhombohedral Bi.", "Our list of phases has no other structure of this formula, so none was compared."], "caution": "Some of these results are doubtful; see the notes after them.", "structure": {"cell": {"a": 13.852, "b": 3.71, "c": 9.662, "beta": 116.91}, "sites": [["Au", "4i", 0.1247, 0, 0.4545], ["Au", "4i", 0.1821, 0, 0.9023], ["Au", "4i", 0.3237, 0, 0.7537], ["Au", "4i", 0.4801, 0, 0.26], ["Ge", "4i", 0.3304, 0, 0.3402], ["Bi", "2a", 0, 0, 0]], "relaxed_in": "r²SCAN", "before_relaxation": {"source": "a calculated one from the Alexandria database", "space_group": "C2/m", "cell": {"a": 14.814, "b": 3.414, "c": 8.719, "beta": 100.46}, "sites": [["Au", "4i", 0.0957, 0, 0.4635], ["Au", "4i", 0.1875, 0, 0.9022], ["Au", "4i", 0.3555, 0, 0.7838], ["Au", "4i", 0.4564, 0, 0.2809], ["Ge", "4i", 0.2842, 0, 0.3483], ["Bi", "2a", 0, 0, 0]]}}, "values": {"formation_energy_eV_per_atom": 0.103, "energy_above_hull_meV_per_atom": 105, "cohesive_energy_eV_per_atom": 3.3, "band_gap_eV": 0.0, "states_at_fermi_level_per_eV_per_atom": 0.36, "unenhanced_sommerfeld_coefficient_mJ_per_K2_per_mol_of_atoms": 0.85, "density_g_per_cm3": 14.48, "volume_Å3_per_atom": 20.13, "magnetic_order": "none", "formation_energy_with_spin_orbit_eV_per_atom": 0.113, "band_gap_with_spin_orbit_eV": 0.0, "states_at_fermi_level_with_spin_orbit_per_eV_per_atom": 0.35, "dimensions_of_bonding": 3, "is_polar": false, "nearest_neighbours_Å": {"Au–Ge": 2.52, "Au–Au": 2.71, "Au–Bi": 3.07}, "neighbours": {"Au1": "2 Ge at 2.58 Å and 5 Au (2 at 2.75, 1 at 2.96 and 2 at 3.05 Å)", "Au2": "5 Au (2 at 2.71, 2 at 2.79 and 1 at 2.91 Å), 2 Ge at 2.93 Å and 1 Bi at 3.07 Å", "Au3": "2 Ge at 2.66 Å, 5 Au at 2.78 to 3.05 Å and 2 Bi at 3.13 Å", "Au4": "1 Ge at 2.52 Å, 5 Au (2 at 2.75, 1 at 2.78 and 2 at 2.79 Å) and 2 Bi at 3.23 Å", "Ge": "7 Au at 2.52 to 2.93 Å", "Bi": "10 Au (2 at 3.07, 4 at 3.13 and 4 at 3.23 Å)"}, "shortest_distances_of_other_pairs_Å": {"Ge–Ge": 3.71, "Bi–Bi": 3.71}, "lowest_mixture_of_other_formulas": [{"formula": "Au", "share_of_atoms": 0.636}, {"formula": "AuBi", "space_group": "P6_3/mmc", "share_of_atoms": 0.182, "formation_energy_eV_per_atom": -0.012, "structure_is_from": "Alexandria"}, {"formula": "Ge", "share_of_atoms": 0.182}], "energy_above_that_mixture_meV_per_atom": 105}, "notes_on_the_results": {"notes": ["DFT reaches this structure both by itself and after a learned potential has taken the relaxation's first steps. No distortion of lower symmetry was looked for, except any that an order of spins or orbitals brings, so the crystal may be unstable against one.", "The crystal's relaxation moved far from the starting structure.", "No lower state came from starting with parallel spins."]}, "run_times": {"relaxation_and_ground_state": ["The learned potential PET-MAD, first guess at the structure, which DFT may not use (11 atoms): 16 s on 4 vCPUs (AMD EPYC).", "Our DFT code, r²SCAN single point, 3 runs (11 atoms): from 18 s (144 k-points, light settings) to 22 s (54 k-points, spin-polarised) on 4 vCPUs (Intel Xeon), summing to 61 s.", "Our DFT code, r²SCAN single point, 3 runs (11 atoms): from 6 s (144 k-points, spin-polarised, light settings) to 11 s (400 k-points) on 16 vCPUs, summing to 28 s.", "Our DFT code, r²SCAN relaxation, 6 runs (11 atoms): from 7 s (81 k-points, 5 steps) to 51 s (192 k-points, 13 steps) on 16 vCPUs (Intel Xeon), summing to 3.2 min.", "Our DFT code, r²SCAN single point with band energies (11 atoms, 216 k-points, bands at 283 k-points): 31 s on 16 vCPUs (Intel Xeon).", "Our DFT code, r²SCAN single point with density of states (11 atoms, 108 k-points, 864-point k-mesh for the density of states): 15 s on 16 vCPUs (Intel Xeon).", "Our DFT code, r²SCAN+SOC single point with density of states (11 atoms, 108 k-points, 864-point k-mesh for the density of states): 34 s on 16 vCPUs (AMD EPYC).", "Together these used 85 vCPU-minutes."]}}